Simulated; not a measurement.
{"formula": "SrCrO4", "space_group": "I4_1/a", "property": "point defect", "of": {"defect": "interstitial H"}, "method": {"name": "r²SCAN supercell at one k-point, searched from several starting structures in PBEsol, corrected for its size, and set against HSE06's band edges", "program": "VASP 6.6.1, with our DFT code for the band edges and the permittivity, our DFT code for the search for higher spins, and pydefect 0.10.1 for the correction"}, "notes": ["Charges from +1 to −1 were calculated, in a supercell of 60 atoms whose images lie 10.3 Å apart. There, at one mean-value k-point, away from Γ, VASP relaxed eleven defect structures with PBEsol, and then, with r²SCAN, the best at each charge that the defect held. A relaxation stops, often at its first step in the second functional, once it is predicted to gain under 4 meV more in the first or 8 meV in the second, and that gain is counted. One that runs out of steps may have up to 50 meV left. The size correction (after Kumagai and Oba) uses a static permittivity of 8.1 to 12.0 by axis.", "Only its likeliest places were calculated, so a lower one may have been missed. Only the nearest neighbours are listed, so longer bonds may be left out. In such a compound of Cr, HSE06's gap may be too wide as well as too narrow, and the levels' depths err with it. The edges' error also passes into the formation energies of charged states, and of those with a shallow or localised carrier.", "The remaining notes are on the crystal's structure and ground state.", "In a chromate or an alkali metal's vanadate, the gap in r²SCAN can be too wide, as four were by 15 to 23% in our tests."], "structure": {"origin_choice": 2, "cell": {"a": 5.189, "c": 12.325}, "sites": [["Sr", "4a", 0, 0.25, 0.125], ["Cr", "4b", 0, 0.25, 0.625], ["O", "16f", 0.1067, 0.0101, 0.6995]], "relaxed_in": "r²SCAN", "starting_structure": "a calculated one from the Open Quantum Materials Database"}, "values": {"host_band_gap_eV": 3.85, "stable_charges": null, "transition_levels": [{"charges": "+1/0", "above_valence_band_eV": 2.61, "below_conduction_band_eV": 1.24}], "formation_energy_with_fermi_level_at_valence_band_top_eV": {"+1": -1.8, "0": 0.81}, "formation_energy_with_fermi_level_in_mid_gap_eV": 0.13, "growth_for_these_energies": {"favours_the_defect": "most", "chemical_potentials_from_elements_at_0_K_eV": {"H": -0.8}, "in_equilibrium_with": ["solid CrO(OH) from the Materials Project", "solid Sr(OH)₂·H₂O from the Materials Project", "solid Sr₅Cr₃O₁₂(OH) (structure by analogy)"]}, "unpaired_electrons": {"+1": 0, "0": 1}, "capture_of_a_carrier": {"charge_before": 0, "captures": "hole", "zero_phonon_line_eV": 2.61, "relaxation_energy_eV": 0.92, "mean_phonon_energy_meV": null, "huang_rhys_factor": null, "classical_barrier_to_nonradiative_capture_eV": null, "emission_peak_if_radiative_eV": 1.68, "emission_width_at_300_K_eV": 0.67}}, "ground_state": {"method": "r²SCAN", "program": "our DFT code", "energy_above_hull_meV_per_atom": 14, "magnetic_order": "none"}, "notes_on_the_results": {"notes": ["Aligned by the mean electrostatic potential, HSE06's valence-band top lies 0.68 eV below r²SCAN's, and its conduction-band bottom 0.47 eV above r²SCAN's, whose gap is 2.70 eV with the supercell's settings. Unless it is said below, a deep level stays put while those edges move, so its depth changes by that edge's shift.", "It isn't known whether the defect can turn negative.", "At a charge of +1, it has 1 O at 1.09 Å. At a charge of 0, with one unpaired electron and 81% of the atoms' spin on one Cr, it has 1 O at 1.02 Å.", "From H₂ gas at 1000 K and 1 bar, whatever else that would form, H⁺ costs −1.89 eV with the Fermi level at the valence-band top.", "Where a closed shell's last filled and first empty orbitals lay close in energy and were at least partly localised, our DFT code relaxed it in r²SCAN both without spin and as a triplet. For the charge of −1, where they lay 0.13 eV apart, the triplet was then relaxed in VASP too, and there it lies 0.87 eV lower than the closed shell once the spread carriers have moved with the band edges (0.40 eV lower before), and so takes its place. No state with opposed spins and no net moment was sought.", "At a charge of 0 the defect can capture a hole from the valence-band top, which frees 2.61 eV. The atoms then move, and give 0.92 eV to phonons, so the emission peaks at 1.68 eV. Of that relaxation, 0.34 eV is the correction for the cell's size, mostly for the ions' polarisation beyond it. The motion and its forces are only those within the cell. By the forces that set off that motion, the phonons' mean energy is 82 meV, and so the Huang–Rhys factor is 11. That makes the band 0.65 eV wide at half its height in the cold, and 0.67 eV at 300 K. The two states' parabolas cross 0.76 eV up, which is the classical barrier to capture without light. Any error in HSE06's gap passes into these energies. The atoms' path between the two charges isn't known, so the phonons' energy, the Huang–Rhys factor and the barrier can't be trusted. The hole is taken from its band's edge, though by this method it first traps itself in this crystal, by 0.45 eV, which would lower the zero-phonon line by as much. In our tests in GaN, this method's emission peaks were 0.15 to 0.9 eV too low.", "This method gives each carrier all of its band edge's move from r²SCAN to HSE06, or none of it, though a carrier may really take a part. Carriers in a wide orbital are given all of it, which raises the calculated state by 0.5 eV at a charge of −1, and may be too much. So the energy at a charge of −1 turns on that, and isn't settled. That leaves the list of stable charges unsettled.", "These numbers aren't settled, and are only for information. The charges that came out stable are +1 and 0. With the Fermi level at the valence-band top, the formation energy came out at 4.79 eV at a charge of −1.", "H₂ and O₂ are taken as no richer than at 1000 K and 1 bar, and all else is at 0 K. Steam and hydrogen's other gaseous compounds are counted only as solids at 0 K, so in a crystal that hydrogen reduces easily the true formation energy is higher. With the Fermi level less than 1.80 eV above the valence-band top its energy is below zero, so it would form until it had pushed the Fermi level back.", "The remaining notes are on the crystal's structure and ground state.", "The crystal lies 14 meV per atom above another structure of this formula, a measured one (COD 9014695) in space group P2_1/c."], "on_the_method": {"known_error": "This sort of defect wasn't checked systematically, but donors' levels deeper than 0.1 eV were 0.4 eV from measured ones on average, and anion vacancies' 0.6 eV; formation energies were 0.5 eV off for Schottky and Frenkel pairs, nearly all in halides, and a like calculation of neutral oxygen vacancies was 0.8 eV off."}}, "run_times": {"this_property": ["Our DFT code, r²SCAN single point (12 atoms, 75 k-points): 6 s on 4 vCPUs (Intel Xeon 6975P-C).", "Our DFT code, HSE06 single point with band energies (12 atoms, 75 k-points, bands at 2 k-points): 30 s on 16 vCPUs (Intel Xeon).", "Our DFT code, r²SCAN single point with band energies (12 atoms, 128 k-points, bands at 4 k-points): 11 s on 4 vCPUs (Intel Xeon).", "Our DFT code, r²SCAN DFPT Γ-point phonons, permittivity and Born charges with their ground state (12 atoms, 128 k-points, further k-points of its own for the field's response): 23 s on 16 vCPUs (AMD EPYC).", "pydefect, finite-size charge corrections, 15 runs: 2 to 4 s each on 4 vCPUs (AMD EPYC), summing to 40 s.", "Our DFT code, r²SCAN relaxation of a supercell's atoms, to compare its spins, 2 runs (61 atoms, 1 k-point): 2.2 min (4 steps) and 6.3 min (spin-polarised, 5 steps) on 4 vCPUs (Intel Xeon).", "Its runs, timed or not, include those on the perfect crystal, and any on an element, but not those behind its hull of competing phases."]}}